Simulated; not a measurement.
{"series": "Core levels after adsorption of CH2 on Ru(0001)", "what_changes": "how the surface is ended", "about": "These values are gathered from the members' own records, and the series may have further members that aren't given here. A pair of members is compared in the methods that have both. The methods disagree on it if two put it in opposite orders, each by more than any stated margin, and it's otherwise too close to tell if one is within that margin. Signs are counted likewise. A percentage is null where the mean size is within the margin. Agreement between methods doesn't show that they're right.", "quantities": [{"quantity": "C 1s binding energy from the Fermi level, in eV", "methods_and_checks": ["Plane-wave PAW DFT in VASP 6.6.1, as the difference of total energies with and without a core hole, corrected on a surface for the hole's periodic images. Each functional takes the same structure, which r²SCAN+rVV10 in our DFT code relaxed, mostly from a learned potential's proposal. Each element's binding energies are tied to one measured line, so the functionals' agreement on their size shows little, and it's their changes between members that test them. The runs have a frozen core, and on our test molecules r²SCAN's 2p shifts of Al, Si, P and S were on average 6 to 7% larger than all-electron PySCF's, by up to 0.6 eV, and some metals' were off by as large a share or more. A small shift whose initial- and final-state parts nearly cancel can be off by a larger one. A member with unlike atoms of an element gives the sort that its note names. Unless the quantity names an element, that atom can be of another element from one member to the next, as the one that binds comes first. Outside metals each face has its own zero, its vacuum level, so a change of binding energy between faces includes that of their potentials, and spectra wouldn't show it as it stands. Members can differ in their site and coverage, and their own records have the known errors."], "members": [{"member": "bare Ru(0001)", "note": "1s of C in CH2, bonded to 2 H, and to 3 Ru of the surface", "r²SCAN": 283.5, "RPBE": 283.6, "PBEsol": 283.71}, {"member": "Ru(0001), with a full layer of H in fcc hollows", "note": "1s of C in CH2, bonded to 2 H, and to 3 Ru of the surface", "r²SCAN": 283.25, "RPBE": 283.36, "PBEsol": 283.5}, {"member": "Ru(0001), with a quarter layer of O in hcp hollows (2×2)", "note": "1s of C in CH2, bonded to 2 H, and to 3 Ru of the surface", "r²SCAN": 283.46, "RPBE": 283.58, "PBEsol": 283.71}], "agreement": {"margin": 0.1, "all methods": {"on_each_member's_sign": {"agree": 3, "disagree": 0}, "on_each_pair's_order": {"agree": 2, "disagree": 0, "too_close_to_tell": 1}}, "RPBE against r²SCAN": {"on_each_member's_sign": {"agree": 3, "disagree": 0}, "on_each_pair's_order": {"agree": 2, "disagree": 0, "too_close_to_tell": 1}, "mean_difference": 0.11, "mean_absolute_difference_as_percent_of_the_mean_size": 0.0, "mean_absolute_difference_in_changes_between_members_as_percent_of_their_mean_size": 8.0}, "PBEsol against r²SCAN": {"on_each_member's_sign": {"agree": 3, "disagree": 0}, "on_each_pair's_order": {"agree": 2, "disagree": 0, "too_close_to_tell": 1}, "mean_difference": 0.237, "mean_absolute_difference_as_percent_of_the_mean_size": 0.1, "mean_absolute_difference_in_changes_between_members_as_percent_of_their_mean_size": 16.0}}}, {"quantity": "shift from the substrate's own line, of a surface atom that the species has changed, in eV", "methods_and_checks": ["Plane-wave PAW DFT in VASP 6.6.1, as the difference of total energies with and without a core hole, corrected on a surface for the hole's periodic images. Each functional takes the same structure, which r²SCAN+rVV10 in our DFT code relaxed, mostly from a learned potential's proposal. Each element's binding energies are tied to one measured line, so the functionals' agreement on their size shows little, and it's their changes between members that test them. The runs have a frozen core, and on our test molecules r²SCAN's 2p shifts of Al, Si, P and S were on average 6 to 7% larger than all-electron PySCF's, by up to 0.6 eV, and some metals' were off by as large a share or more. A small shift whose initial- and final-state parts nearly cancel can be off by a larger one. A member with unlike atoms of an element gives the sort that its note names. Unless the quantity names an element, that atom can be of another element from one member to the next, as the one that binds comes first. Outside metals each face has its own zero, its vacuum level, so a change of binding energy between faces includes that of their potentials, and spectra wouldn't show it as it stands. Members can differ in their site and coverage, and their own records have the known errors."], "members": [{"member": "bare Ru(0001)", "note": "3d5/2 of surface Ru bonded to 9 Ru, and to C of the species", "r²SCAN": -0.24, "RPBE": -0.24, "PBEsol": -0.23}, {"member": "Ru(0001), with a full layer of H in fcc hollows", "note": "3d5/2 of surface Ru bonded to 3 H and 9 Ru, and to C of the species", "r²SCAN": -0.08, "RPBE": -0.07, "PBEsol": -0.1}, {"member": "Ru(0001), with a quarter layer of O in hcp hollows (2×2)", "note": "3d5/2 of surface Ru bonded to O and 9 Ru, and to C of the species", "r²SCAN": 0.14, "RPBE": 0.13, "PBEsol": 0.12}], "agreement": {"margin": 0.1, "all methods": {"on_each_member's_sign": {"agree": 2, "disagree": 0, "too_close_to_tell": 1}, "on_each_pair's_order": {"agree": 3, "disagree": 0}}, "RPBE against r²SCAN": {"on_each_member's_sign": {"agree": 2, "disagree": 0, "too_close_to_tell": 1}, "on_each_pair's_order": {"agree": 3, "disagree": 0}, "mean_difference": 0.0, "mean_absolute_difference_as_percent_of_the_mean_size": 4.3, "mean_absolute_difference_in_changes_between_members_as_percent_of_their_mean_size": 5.3}, "PBEsol against r²SCAN": {"on_each_member's_sign": {"agree": 2, "disagree": 0, "too_close_to_tell": 1}, "on_each_pair's_order": {"agree": 3, "disagree": 0}, "mean_difference": -0.01, "mean_absolute_difference_as_percent_of_the_mean_size": 10.9, "mean_absolute_difference_in_changes_between_members_as_percent_of_their_mean_size": 7.9}}}]}